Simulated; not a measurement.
{"fragment": "CH3N(CH)CH2", "formula": "C3H6N", "face": "RhAl(110)", "about": "Part of a network of reactions for the thermal atomic layer deposition of RhAl on itself. The slab was cut from the crystal at rev-vdW-DF2's lattice (a = 2.990 Å), and is 6.4 Å thick, with its lowest 50% of atoms held and Al and Rh outermost. In rev-vdW-DF2 it had the lowest surface energy of 8 endings of 5 low-index faces that aren't polar, each in its smallest cell, at chemical potentials midway between those of the film's equilibria with its two neighbouring solids. In rev-vdW-DF2's tests of this slab with Cl, CO and an adatom, a finer k-mesh than the energies' moved an energy of adsorption by up to 0.04 eV (2.3%), a wider cell (where the site was the same) by 0.009 eV (0.5%), and more held layers by 0.06 eV (3.7%), where the percentages are of those energies' mean size.", "method": "Plane-wave PAW DFT. rev-vdW-DF2 made the structures and vibrations, from starts that learned potentials proposed, and r²SCAN+rVV10, optB88-vdW and RPBE are single points on those structures. optB88-vdW is close kin to rev-vdW-DF2, so their agreement shows little, and RPBE has no dispersion, so it binds large fragments too weakly. A star marks what is adsorbed. Each fragment is alone in its cell on a clean face, where a film that grows is crowded and rough. Energies are electronic, with no zero-point energy unless they say so. The slab is Al32Rh32, with its lowest 32 atoms held, in a cell of 1.01 nm² by 25 Å, with a dipole correction. Its k-mesh is 2×2 shifted for structures and 3×3 for energies, which are extrapolated from a Gaussian smearing of 0.2 eV. Each energy had a search for lower electronic states. rev-vdW-DF2's also tested for a magnet, and the other methods have spin only where it found one. Free molecules and solids were relaxed in rev-vdW-DF2 too, in cells and meshes of their own, and each method has one cutoff for them and the slab. Atoms count as bonded within 1.22 times the sum of their covalent radii plus 0.1 Å, and hollows of different stacking aren't told apart. Wavenumbers are with the slab held still, so by the reduced mass the stretch of a bond to one of its atoms is too low, by up to about half where that atom is much the lighter.", "search": "The learned potential PET-MAD relaxed 112 starts, which were made by docking it at random sites. It then tried 64 changes to the lowest. Another learned potential relaxed 144 more starts. DFT relaxed 5 of the proposed structures.", "known_errors": ["Against 9 binding energies of H, O and small molecules on Ru, Rh and Ir, derived from measurements, the mean absolute error was 0.33 eV (29% of the mean size) in rev-vdW-DF2, 0.49 (43%) in r²SCAN+rVV10, 0.33 (29%) in optB88-vdW and 0.29 (25%) in RPBE. In rev-vdW-DF2, all of them were too strong. RPBE's error is mostly that of NH₃ and two alkanes, which it binds too weakly or not at all. In rev-vdW-DF2, 7 differences between them of over 0.2 eV (0.61 on average) were 25% off, and 100% had the right sign. So rev-vdW-DF2 missed our pass mark (0.2 eV and 25%, with differences under 50% off and 85% right in sign). Trends between faces are barely tested. No measured case had a halogen, a precursor or a large ligand, or was on Mo or a compound.", "A random 75 early fragments were searched again, about three times as hard and from another seed. In rev-vdW-DF2 that found a state over 0.1 eV lower (3% of a mean formation energy) in 6 of them, by at most 0.8 eV. The larger ones among them had had about 50 to 65 starts on PET-MAD, where later ones have 112."], "first_starts_that_became_something_else_on_PET-MAD": {"cyclo[CH2CHN(CH3)]*": 3}, "formation_energy_eV": {"reaction": "3 CH4(g) + NH3(g) → CH3N(CH)CH2* + 4.5 H2(g)", "rev-vdW-DF2": 3.09, "r²SCAN+rVV10": 3.46, "optB88-vdW": 3.11, "RPBE": 4.38, "range": "1.29 eV, 37% of their mean size (0.37 eV without RPBE)", "signs": "agree"}, "in_rev-vdW-DF2": {"bonded": "C to 1 Rh (×2)", "bonds_to_the_slab_Å": {"C1–Rh(s)": [2.0], "C4–Rh(s)": [2.15]}, "own_bonds_Å": {"C1–N3": 1.32, "N3–C4": 1.48, "N3–C7": 1.47}, "bader_charge_e": -0.14, "bader_charges_e": {"C1": 0.41, "N3": -1.12, "C4": 0.13, "C7": 0.32}, "work_function_eV": {"clean": 5.05, "with_it": 3.9}, "d_band_centre_of_the_bonded_atoms_when_clean_eV": -1.61, "largest_move_of_a_slab_atom_Å": 0.16, "wavenumbers_cm-1": "39 87 127 140 204 290 309 349 592 632 687 839 879 1029 1092 1103 1129 1195 1321 1379 1394 1425 1440 1536 2921 2943 2950 2981 3005 3046", "poses_and_their_eV_above_it_on_the_structures_mesh": [["C to 1 Rh (×2)", 0.0], ["C to 1 Al and 1 Rh (×2)", 0.31], ["C to 1 Rh; C to 1 Al and 1 Rh", 0.33], ["C to 1 Rh; C to 1 Al", 0.34], ["C to 2 Al and 1 Rh; N to 1 Al; C to 1 Rh", 0.37]], "structure_Å": "C1 0.00 0.00 1.95; H2 0.51 0.72 2.60; N3 -0.64 -0.90 2.66; C4 -1.43 -2.02 2.10; H5 -2.44 -1.93 2.53; H6 -1.00 -2.94 2.53; C7 -0.62 -0.87 4.13; H8 -0.02 -0.03 4.48; H9 -0.19 -1.81 4.51; H10 -1.65 -0.78 4.50; Rh(s) 0.15 0.21 -0.03; Rh(s) -1.54 -2.18 -0.04"}, "run_times": ["a search for a fragment's poses with the learned potential PET-MAD (74 atoms): 284 s on 16 vCPUs (AMD EPYC).", "relaxations with a learned potential, and not DFT (74 atoms): 21 s on one shared H100.", "rev-vdW-DF2 relaxation of a slab, 6 runs (64 to 74 atoms): 21 to 370 s each on 16 vCPUs (AMD EPYC, Intel Xeon).", "rev-vdW-DF2 single point on a slab, with a search for lower electronic states, 3 runs (64 to 74 atoms): 12 to 335 s each on 16 vCPUs (AMD EPYC, Intel Xeon).", "r²SCAN+rVV10 single point on a slab, with a search for lower electronic states, 2 runs (64 to 74 atoms): 72 to 313 s each on 16 vCPUs (AMD EPYC, Intel Xeon).", "optB88-vdW single point on a slab, with a search for lower electronic states, 2 runs (64 to 74 atoms): 21 to 56 s each on 16 vCPUs (AMD EPYC, Intel Xeon).", "RPBE single point on a slab, with a search for lower electronic states, 2 runs (64 to 74 atoms): 18 to 77 s each on 16 vCPUs (AMD EPYC, Intel Xeon).", "rev-vdW-DF2 force constants of an adsorbate by finite differences in the DFT code, 2 runs (74 atoms): 335 to 1,249 s each on 16 vCPUs (AMD EPYC, Intel Xeon)."]}